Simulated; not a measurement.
{"title": "A matched pair for the selective deposition of Mo: MoCl₅, with aniline as the inhibitor, on oxidised Co and on SiO₂", "precursor": "MoCl₅ [molybdenum pentachloride]", "inhibitor": "aniline", "co-reactant": "H₂ [hydrogen]", "series": ["Selective deposition: MoCl₅ [molybdenum pentachloride], after aniline, on two surfaces. The first is each member in turn, and the second is amorphous SiO₂ with 4.1 OH per nm²", "Selective deposition: MoCl₅ [molybdenum pentachloride], after each inhibitor, on two surfaces. The first is wurtzite CoO(0001) with 5.7 bridging OH per nm² (a model of cobalt's native oxide), and the second is amorphous SiO₂ with 4.1 OH per nm²"], "method": "Plane-wave PAW DFT, on periodic slabs. Learned potentials quenched any glass and proposed the poses and paths, and r²SCAN+rVV10 refined the lowest, so it gives the structures, bond lengths and charges. The other functionals' energies are single points on those structures, with hybrids only where the slab has a gap. A lower pose or path may exist, and only a few sorts of first reaction were searched. On a layer those were up to three sorts at what is left of the surface, and one attack on the inhibitor.", "known_errors": "Such calculations failed our test of whether they predict a measured selectivity. A kinetic rule, which we fixed beforehand, turned their energies into a call of growth on one surface, on the other, or with no selectivity. It was right for 22 of 50 published cases (44%), where always saying “no selectivity” is right for 25. Of the 25 selective cases it got 6 and had 3 backwards, and it called 9 of the other 25 selective. Where all the functionals agreed it was right for 19 of 38. On 24 further cases it got 11, as does that same guess. This tests the slabs, the energies and that rule together, and says nothing of any one energy's accuracy. The simpler comparisons of rates that are given here weren't tested themselves, and neither they nor the methods' agreement should be read as a forecast of whether or where a film grows. Each surface is one small, ideal patch, which is taken to stay as it is. A rate is that of the most reactive site that was found, however scarce, so a face with few such sites can seem as reactive as one with many. Steps, grain boundaries, dirt, later reactions, the precursor's decomposition in the gas and the growth of nuclei are left out, so a ratio of first steps' rates isn't a film's selectivity. This method's transition states missed our check against measurements: r²SCAN+rVV10 put 18 of 19, mostly of small molecules on silicon and metals, lower against the gas than experiments do, and was off by 0.38 eV on average (76% of their mean size, or 3.7 decades in a rate at 250 °C), and rev-vdW-DF2 by 0.30 eV (59%). A second check judged r²SCAN+rVV10's mean errors by pass marks that we fixed beforehand. Its measurements are mostly of small molecules, and its desorptions mostly of weakly bound ones, near 200 K. The 55 free-energy barriers to desorption from metals were 22% off, mostly too high, which passes, but is no better than guessing one value for all (rev-vdW-DF2 was 30% off, mostly too low, and misses). Without Au and Ag r²SCAN+rVV10's error is 32%, which would miss. The 31 on bare oxides and graphite were 18% off, which passes (rev-vdW-DF2 was 29% off, and misses). The 20 prefactors of desorption were 1.5 decades off, mostly too high, which only just passes, but is no better than guessing one value for all. The 16 free-energy barriers to a first reaction on metals were 26% off, mostly too low, which misses (rev-vdW-DF2 was 26% off, mostly too low, and misses). The 14 free-energy barriers to a layer's decomposition on metals were 51% off, mostly too high, which misses, and is no better than guessing one value for all (rev-vdW-DF2 was 50% off, and misses). The worst was four times too high, in a perfect layer that left its fragments no free site, and 3 more layers gave no value. The 10 chances that a precursor reacts at a collision were 4.2 decades off, too high in 8, which misses, and is no better than guessing one value for all (rev-vdW-DF2 was 4.0 decades off, too high in 8, and misses). About half of those references are our estimates from the dose that saturates a face, whereas the calculation is for its best site. The 12 chances that H₂ or CH₄ reacts at a collision with a metal were 1.6 decades off, too high in 12, which passes (rev-vdW-DF2 was 1.0 decades off, too high in 10, and passes). The 43 full layers' densities were 27% off, which misses. On metals the outcome was right for 42 of 43 molecules that react on heating, and 18 of 27 that leave whole, which misses. Another 5 of its slowest cases hadn't ended. No rate was checked for a precursor of Mo, Ru or Hf, on a native oxide, or for any precursor on a layer. On the cobalt oxide, rev-vdW-DF2 and optB88-vdW nearly close the slab's gap (to 0.1 and 0.2 eV, against 0.9 in r²SCAN+rVV10 and 2.6 in HSE06-D3(BJ)), so their values there deserve less trust. For two layers' loss by heat they put the products 0.4 to 1.1 eV (18 to 36%) below r²SCAN+rVV10's, where HSE06-D3(BJ) put them 0.3 eV above. The SiO₂ slab isn't in its lowest form. The values here count from the slab as it was prepared, unless they say otherwise.", "definitions": "Energies are electronic ones, in eV, with no zero-point term. A binding energy, a top and a reaction energy count from the surface and the molecule apart, and are negative where they lie lower. A reaction's top is its highest saddle, or what stands in for one, and its products may lie higher still. Its barrier is that top above the whole molecule's bound state, as it's given. No barrier was searched between that state and the gas or a path's start, so the desorption barrier is taken as the binding's size. A reaction's values are those of the site where its path was followed, and its product may lie lower at another. A table of the fastest reaction's rates takes each method's own fastest at each temperature. But on a layer each reaction's way in from the gas was followed too, and gives the top where it's the harder step. A layer's loss counts from the intact layer, with any co-reactant apart. It's that of one of the better-held molecules, so a weaker one may go sooner, and the last ones later. A method that has no value for it is given r²SCAN+rVV10's in the fates. Those and the uptakes are a freshly dosed layer's, before any co-reactant. A star marks what is bound to the surface, and ·H a molecule or ligand that has taken up a hydrogen.", "rates": {"about": "Rates are by transition-state theory, from each named method's energies on r²SCAN+rVV10's structures, with a value for each temperature. The spread is the range of the methods' logarithms. rev-vdW-DF2 and optB88-vdW are close kin, so their agreement shows little. Gases are ideal, with their translation, rigid rotation, symmetry number and spin. Calculated vibrations are r²SCAN+rVV10's harmonic ones, of the whole molecule and of the surface's light atoms that it engages. A small imaginary one counts as real, and any under 50 cm⁻¹ is raised to that. Vibrations from the clean face are r²SCAN+rVV10's harmonic ones for the same sort of state without the inhibitor, so they leave out any entropy that crowding takes. Estimated vibrations come from a rule of ours, which turns a gas's rigid motions into soft vibrations and is fitted to calculated ones, so their prefactors are only typical ones. On 919 calculated states, most of them outside that fit, it misses the free energy's thermal part by 12% on average (about 13-fold in a rate at 280 °C), and by far more with bulky ligands, so it's shifted to match a like calculated state where there is one. Every site is taken to cover 0.2 nm², to match the calculated one, to ignore its neighbours and to trap each molecule that strikes it while it's empty. Desorption follows from that by detailed balance. “At once” marks a constant over kT/h, about 10¹³ s⁻¹, where this theory fails and no spread is given. A reaction's rate is how fast an unreacted site is converted for good, if that were its only reaction. A product can fall back until its by-product leaves, or until a further step uses it up, which is assumed to take a second. Only the time that a site spends unreacted is counted, unless a reaction's note says otherwise, so a rate can exceed that step's. A layer's group that leaves as a molecule counts as lost only once it's in the gas. The rate includes the wait for a molecule, so it can't exceed the collisions, and methods that all reach that limit may still differ on the barrier. Tunnelling, other conformers and a weakly bound molecule's free gliding are left out, so the spread isn't the whole error. These are single steps on an ideal face, and not rates of growth.", "celsius": [250, 400, 550], "pressures_Pa": {"precursor": 10, "inhibitor": 100, "co-reactant": 100}}, "surfaces": {"oxidised Co": {"is": "wurtzite CoO(0001) with 5.7 bridging OH per nm² (a model of cobalt's native oxide)", "note": "A real native oxide is disordered, has the metal beneath it, and is closer to Co(OH)₂ and rock-salt CoO, whose Co has six bonds. Wurtzite stands in for those because a rock-salt slab had several orbital states within about 0.1 eV, between which repeated runs differed. No Hubbard U is applied to Co.", "slab's_band_edges_from_the_vacuum_eV": {"r²SCAN+rVV10": {"highest_filled": -4.19, "lowest_empty": -3.25}, "HSE06-D3(BJ)": {"highest_filled": -5.26, "lowest_empty": -2.65}}}, "SiO₂": {"is": "amorphous SiO₂ with 4.1 OH per nm²", "note": "This is one patch of 1.5 nm² of one glass, whose sites differ from each other and from other patches'. It has strained small rings, and hollows about 5 Å deep.", "slab's_band_edges_from_the_vacuum_eV": {"r²SCAN+rVV10": {"highest_filled": -8.15, "lowest_empty": -1.93}, "HSE06-D3(BJ)": {"highest_filled": -9.09, "lowest_empty": -1.75}}}}, "precursor_on_the_clean_surfaces": {"oxidised Co": {"cell": "1.40 nm², 120 atoms before the gas, 1×1 k-points and 540 eV", "doubts": ["Some of these results are doubtful; see the notes after them."], "whole_molecule": {"held_by": "1 bond between its Mo and the face's O, 2 bonds between its Cl and the face's Co and 2 hydrogen bonds between its Cl and the face's H", "shortest_distances_Å": {"its Mo to the face's O": 1.74, "its Cl to the face's Co": 2.29, "its Cl to the face's H": 2.28}, "its_most_stretched_bond": "Mo–Cl, by 17%", "bader_charge_of_the_bound_molecule_e": -0.72, "binding_energy_eV": {"r²SCAN+rVV10": -4.48, "rev-vdW-DF2": -4.07, "optB88-vdW": -4.3, "HSE06-D3(BJ)": -4.67, "spread": "0.60 eV (13%)"}, "vibrations": "calculated", "desorption": {"log10_prefactor_per_second_at_400_C": 17.3, "log10_rate_constant_per_second": {"r²SCAN+rVV10": [-24.5, -15.2, -9.3], "rev-vdW-DF2": [-20.5, -12.1, -6.7], "optB88-vdW": [-22.8, -13.8, -8.2], "HSE06-D3(BJ)": [-26.4, -16.6, -10.4], "spread": [5.9, 4.5, 3.7]}}}, "fastest_reaction_by_r²SCAN+rVV10_at_400_C": {"equation": "MoCl₅ → MoCl₄* + Cl*", "doubts": ["Its top is the highest structure on the lowest way through all that DFT's search calculated, and may be no true saddle.", "Some of these results are doubtful; see the notes after them."], "sort": "scission of its Mo–Cl bond", "lengths_at_its_top_Å": {"Mo–Cl, parting": 3.57, "Mo–O, forming": 1.72, "Cl–Co, forming": 2.25}, "bader_charge_of_the_gas's_atoms_at_its_end_e": -1.03, "reaction_energy_eV": {"r²SCAN+rVV10": -4.38, "rev-vdW-DF2": -3.93, "optB88-vdW": -4.11, "HSE06-D3(BJ)": -3.93, "spread": "0.45 eV (10%)"}, "vibrations": "calculated", "log10_prefactor_per_second_at_400_C": 13.2, "notes_on_the_results": {"doubts": ["An approximate top stands in for its transition state, so its rate is rough. By r²SCAN+rVV10 at 400 °C its product mostly falls back, so its rate rests on the assumed further step, and would be higher if that is quicker.", "Its reaction energy is that of a lower form of the product, to which no way was calculated."]}}, "notes_on_the_results": {"doubts": ["The face has rearranged under the bound molecule, in that 3 of its Co–O and 1 of its O–H bonds parted. The binding includes that, and no barrier to it was searched for."]}}, "SiO₂": {"cell": "1.45 nm², 101 atoms before the gas, 1×1 k-points and 540 eV", "whole_molecule": {"held_by": "1 bond between its Mo and the face's O and 1 hydrogen bond between its Cl and the face's H", "shortest_distances_Å": {"its Mo to the face's O": 2.28, "its Cl to the face's H": 2.11}, "bader_charge_of_the_bound_molecule_e": -0.04, "binding_energy_eV": {"r²SCAN+rVV10": -1.08, "rev-vdW-DF2": -0.9, "optB88-vdW": -1.18, "HSE06-D3(BJ)": -1.15, "spread": "0.28 eV (26%)"}, "vibrations": "calculated", "desorption": {"log10_prefactor_per_second_at_400_C": 17.6, "log10_rate_constant_per_second": {"r²SCAN+rVV10": [8.3, 10.4, 11.7], "rev-vdW-DF2": [10.0, 11.7, 12.8], "optB88-vdW": [7.4, 9.7, 11.1], "HSE06-D3(BJ)": [7.6, 9.9, 11.3], "spread": [2.6, 2.0, 1.7]}}}, "fastest_reaction_by_r²SCAN+rVV10_at_400_C": {"equation": "O–H* + MoCl₅ → O–MoCl₄* + HCl", "doubts": ["Some of these results are doubtful; see the notes after them."], "sort": "exchange of its Cl with the face's O–H", "lengths_at_its_top_Å": {"O–H, parting": 1.83, "H–Cl, forming": 1.31, "Mo–O, forming": 1.96}, "reaction_energy_with_the_by_product_in_the_gas_eV": {"r²SCAN+rVV10": -0.2, "rev-vdW-DF2": -0.15, "optB88-vdW": -0.4, "HSE06-D3(BJ)": -0.35, "spread": "0.25 eV (125%)"}, "the_same_with_the_product_settled_to_a_lower_form_which_the_rates_do_not_use_eV": {"r²SCAN+rVV10": -0.67, "rev-vdW-DF2": -0.5, "optB88-vdW": -0.65, "HSE06-D3(BJ)": -0.72, "spread": "0.22 eV (33%)"}, "desorption_barrier_of_the_by_product_eV": {"r²SCAN+rVV10": 0.34, "rev-vdW-DF2": 0.31, "optB88-vdW": 0.4, "HSE06-D3(BJ)": 0.37, "spread": "0.09 eV (26%)"}, "vibrations": "calculated", "log10_prefactor_per_second_at_400_C": 13.3, "notes_on_the_results": {"doubts": ["Another proposed path, which might be lower, came to nothing in DFT."]}}, "other_reactions": [{"equation": "MoCl₅ → MoCl₄* + Cl*", "no_result": "DFT followed it, but its top, its product or its rate was unsound, so its values are left out. As calculated it wasn't clearly faster than those that are given, though it might be."}]}}, "inhibitor_on_the_clean_surfaces": {"oxidised Co": {"cell": "1.40 nm², 120 atoms before the gas, 1×1 k-points and 540 eV", "doubts": ["Some of these results are doubtful; see the notes after them."], "whole_molecule": {"held_by": "1 bond between its N and the face's Co and 2 hydrogen bonds between its H and the face's O", "shortest_distances_Å": {"its N to the face's Co": 2.07, "its H to the face's O": 1.69}, "its_most_stretched_bond": "N–H, by 4%", "bader_charge_of_the_bound_molecule_e": 0.07, "binding_energy_eV": {"r²SCAN+rVV10": -1.47, "rev-vdW-DF2": -1.43, "optB88-vdW": -1.58, "HSE06-D3(BJ)": -1.49, "spread": "0.15 eV (10%)"}, "vibrations": "calculated", "desorption": {"log10_prefactor_per_second_at_400_C": 17.8, "log10_rate_constant_per_second": {"r²SCAN+rVV10": [4.8, 7.7, 9.5], "rev-vdW-DF2": [5.2, 8.0, 9.8], "optB88-vdW": [3.7, 6.9, 8.9], "HSE06-D3(BJ)": [4.6, 7.6, 9.4], "spread": [1.5, 1.1, 0.9]}}}, "fastest_reaction_by_r²SCAN+rVV10_at_400_C": {"equation": "OH* + aniline → NHPh* + H₂O", "sort": "condensation of its N–H with the face's O–H group", "lengths_at_its_top_Å": {"N–H, parting": 1.44, "H–O, forming": 1.11, "Co–N, forming": 2.0}, "desorption_barrier_of_the_by_product_eV": {"r²SCAN+rVV10": 0.88, "rev-vdW-DF2": 0.74, "optB88-vdW": 0.77, "HSE06-D3(BJ)": 0.95, "spread": "0.21 eV (24%)"}, "vibrations": "calculated", "log10_prefactor_per_second_at_400_C": 12.7}, "other_reactions": [{"equation": "aniline → NHPh* + H*, by N–H scission", "r²SCAN+rVV10": {"reaction_energy_eV": -0.96}, "notes_on_the_results": {"doubts": ["At 400 °C its product mostly falls back.", "A path with a saddle 0.27 eV lower was passed over, for its poorer product or its other stages."]}}], "notes_on_the_results": {"doubts": ["The face has rearranged under the bound molecule, in that 1 of its Co–O bonds parted. The binding includes that, and no barrier to it was searched for."]}}, "SiO₂": {"cell": "1.45 nm², 101 atoms before the gas, 1×1 k-points and 540 eV", "whole_molecule": {"held_by": "1 hydrogen bond between its N and the face's H", "shortest_distances_Å": {"its N to the face's H": 1.73}, "bader_charge_of_the_bound_molecule_e": 0.11, "binding_energy_eV": {"r²SCAN+rVV10": -1.13, "rev-vdW-DF2": -1.03, "optB88-vdW": -1.3, "HSE06-D3(BJ)": -1.16, "ωB97M-V": -1.17, "spread": "0.27 eV (24%)"}, "vibrations": "calculated", "desorption": {"log10_prefactor_per_second_at_400_C": 17.1, "log10_rate_constant_per_second": {"r²SCAN+rVV10": [7.5, 9.6, 11.0], "rev-vdW-DF2": [8.5, 10.4, 11.6], "optB88-vdW": [5.8, 8.4, 9.9], "HSE06-D3(BJ)": [7.2, 9.4, 10.8], "ωB97M-V": [7.1, 9.4, 10.8], "spread": [2.7, 2.0, 1.7]}}}, "fastest_reaction_by_r²SCAN+rVV10_at_400_C": {"equation": "OH* + aniline → NHPh* + H₂O", "doubts": ["Some of these results are doubtful; see the notes after them."], "sort": "condensation of its N–H with the face's O–H group", "lengths_at_its_top_Å": {"N–H, parting": 1.34, "O–H, parting": 1.34, "Si–N, forming": 1.85, "H–O, forming": 1.18}, "desorption_barrier_of_the_by_product_eV": {"r²SCAN+rVV10": 0.5, "rev-vdW-DF2": 0.38, "optB88-vdW": 0.46, "HSE06-D3(BJ)": 0.39, "ωB97M-V": 0.47, "spread": "0.12 eV (24%)"}, "vibrations": "calculated", "log10_prefactor_per_second_at_400_C": 11.8, "notes_on_the_results": {"doubts": ["An approximate top stands in for its transition state, so its rate is rough.", "Its top is a saddle that a separate search of ours found, and wasn't converged again here."]}}, "other_reactions": [{"equation": "aniline → NHPh* + H*, by N–H scission, opening one of the face's Si–O bonds", "r²SCAN+rVV10": {"reaction_energy_eV": -0.46}, "notes_on_the_results": {"doubts": ["At 400 °C its product mostly falls back."]}}]}}, "inhibitor_layers": {"oxidised Co": {"form": "a layer of C₆H₆N from aniline, held by N–Co bonds, in place of some of the face's OH (aniline + OH* → C₆H₆N* + H₂O)", "doubts": ["Some of these results are doubtful; see the notes after them."], "molecules_in_the_cell": 5, "molecules_per_nm2": 3.6, "height_Å": 4.3, "bonds_to_the_face": {"N–Co": {"for_each_molecule": 1.4, "mean_Å": 2.02}, "C–Co": {"for_each_molecule": 0.4, "mean_Å": 2.29}}, "share_of_the_face_hidden_from_above": 0.86, "widest_opening_from_above_Å": 2.7, "widest_opening_with_one_missing_Å": 2.8, "face's_protons_left_in_the_cell": {"O–H": 3}, "energy_of_adding_the_first_eV": {"r²SCAN+rVV10": -0.07, "rev-vdW-DF2": -0.12, "optB88-vdW": -0.2, "HSE06-D3(BJ)": -0.02, "spread": "0.18 eV"}, "loss_by_heat": {"equation": "C₆H₆N* + H* → aniline", "note": "In r²SCAN+rVV10 its top is crossed far faster than this, and the rate is set by the escape of what leaves.", "reaction_energy_with_the_by_product_adsorbed_eV": {"r²SCAN+rVV10": 0.59, "rev-vdW-DF2": 0.33, "optB88-vdW": 0.37, "HSE06-D3(BJ)": 0.74, "spread": "0.41 eV (69%)"}, "reaction_energy_with_the_by_product_in_the_gas_eV": {"r²SCAN+rVV10": 1.97, "rev-vdW-DF2": 1.27, "optB88-vdW": 1.61, "HSE06-D3(BJ)": 2.31, "spread": "1.04 eV (53%)"}, "vibrations": "calculated", "log10_rate_per_molecule_per_second": {"r²SCAN+rVV10": [-0.4, 3.6, 6.1], "rev-vdW-DF2": [6.0, 7.8, 8.7], "optB88-vdW": [3.0, 6.3, 8.1], "HSE06-D3(BJ)": [-3.7, 1.0, 4.0], "spread": [9.7, 6.8, 4.7]}, "notes_on_the_results": {"doubts": ["A path with a saddle 0.17 eV lower was passed over, for its poorer product or its other stages."]}}, "loss_by_H₂": {"equation": "C₆H₆N* + H₂ → aniline + H*", "doubts": ["Some of these results are doubtful; see the notes after them."], "reaction_energy_with_the_by_product_in_the_gas_eV": {"r²SCAN+rVV10": 1.06, "rev-vdW-DF2": 0.55, "optB88-vdW": 0.85, "HSE06-D3(BJ)": 1.07, "spread": "0.52 eV (49%)"}, "vibrations": "calculated", "log10_rate_per_molecule_per_second": {"r²SCAN+rVV10": [-2.0, 0.0, 0.8], "rev-vdW-DF2": [-0.3, 0.6, 1.1], "optB88-vdW": [-0.6, 0.4, 1.0], "HSE06-D3(BJ)": [-2.1, 0.0, 0.8], "spread": [1.8, 0.6, 0.3]}, "notes_on_the_results": {"doubts": ["Bonds changed as its surface was relaxed, so that may differ from its description.", "This is of H₂'s binding. The face has rearranged under the bound molecule, in that 1 of its Co–C bonds parted. The binding includes that, and no barrier to it was searched for."]}}, "notes_on_the_results": {"doubts": ["The layer with a hole lies 0.4 eV above the best packing of as many molecules, and one of its face's atoms is 2.8 Å from its place on the clean face. So the hole may be more reactive than a site that was never filled."]}}, "SiO₂": {"form": "a layer of C₆H₆N from aniline, held by N–Si bonds, in place of some of the face's OH (aniline + OH* → C₆H₆N* + H₂O)", "molecules_in_the_cell": 5, "molecules_per_nm2": 3.4, "height_Å": 3.9, "bonds_to_the_face": {"N–Si": {"mean_Å": 1.7}}, "hydrogen_bonds": {"the face's O–H to its N": {"for_each_molecule": 0.2, "mean_Å": 1.78}, "its N–H to the face's O": {"for_each_molecule": 0.2, "mean_Å": 2.17}}, "share_of_the_face_hidden_from_above": 0.81, "widest_opening_from_above_Å": 3.2, "widest_opening_with_one_missing_Å": 4.3, "energy_of_adding_the_first_eV": {"r²SCAN+rVV10": 0.11, "rev-vdW-DF2": 0.12, "optB88-vdW": -0.07, "HSE06-D3(BJ)": -0.05, "ωB97M-V": 0.0, "spread": "0.19 eV (173%)"}, "notes_on_the_results": {"doubts": ["By r²SCAN+rVV10 this form wouldn't be taken up in 100 s at 100 Pa and then stay for a second, between 100 and 300 °C, so the layer may not form.", "At 200 °C, with the inhibitor at 100 Pa and what it gives off at 0.1 Pa, this layer's free energy is about 0.4 eV a cell above that of a layer of 1 molecule, by r²SCAN+rVV10 and a lone molecule's thermal terms. So it would fill only with more of the inhibitor, or less of that gas."]}}}, "precursor_on_a_full_layer": {"oxidised Co": {"note": "These take the layer as given, though r²SCAN+rVV10 doesn't show it to stay at 400 or 550 °C.", "cell": "1.40 nm², with 175 atoms in the slab and its layer, 1×1 k-points and a cutoff of 540 eV", "doubts": ["Some of these results are doubtful; see the notes after them."], "whole_molecule": {"held_by": "the charge that it has traded with the surface, with hydrogen bonding of its Cl to the face's H and hydrogen bonding of its Cl to an inhibitor's H", "shortest_distances_Å": {"its Cl to an inhibitor's H": 2.45, "its Cl to the face's H": 2.33}, "height_of_its_Mo_above_the_undisturbed_layer's_highest_heavy_atom_Å": -0.3, "bader_charge_of_the_bound_molecule_e": -0.88, "binding_energy_eV": {"r²SCAN+rVV10": -1.87, "rev-vdW-DF2": -1.54, "optB88-vdW": -1.82, "HSE06-D3(BJ)": -1.93, "spread": "0.39 eV (21%)"}, "vibrations": "estimated", "desorption": {"log10_prefactor_per_second_at_400_C": 16.2, "log10_rate_constant_per_second": {"r²SCAN+rVV10": [-0.4, 3.3, 5.7], "rev-vdW-DF2": [2.8, 5.8, 7.7], "optB88-vdW": [0.0, 3.7, 5.9], "HSE06-D3(BJ)": [-1.0, 2.9, 5.3], "spread": [3.8, 2.9, 2.4]}}}, "notes_on_the_results": {"doubts": ["The whole precursor binds more strongly once it has entered between the inhibitors, which is listed as a reaction.", "The bound precursor is partly or wholly an ion, with no bond to the face or the layer. Such ions repel, so this binding holds only for about one to a cell, and doesn't show that they would fill the sites.", "Other bonds changed too, or an inhibitor was pushed up, and the energies include that.", "D3's coefficients for Mo switch near these structures, by a step of about 0.12 eV for each such atom, so HSE06-D3(BJ)'s values are less sure."]}}, "SiO₂": "It wasn't calculated, since this layer isn't shown to stay at any of these temperatures, by any of the methods."}, "precursor_on_a_layer_with_one_molecule_missing": {"SiO₂": "It wasn't calculated, since this layer isn't shown to stay at any of these temperatures, by any of the methods."}, "comparison": {"about": "These are calculated steps on ideal slabs, and no forecast of whether or where a film grows, even where the methods agree. A rule that we built on such steps called 22 of 50 published cases of selective deposition rightly (44%), where always saying “no selectivity” gets 25. What follows comes from the same states as the rates above. The precursor's uptake is how often an empty site gains it for at least a second. Where the bound molecule stays that long, every collision is assumed to count, less any that a calculated saddle before that state turns back. Otherwise it's the collisions times the chance of its likeliest reaction that leaves its central atom there. It has a range where a product can fall back or carry that atom off, or where the whole molecule, if it ignored its neighbours, would fill most sites but leaves within a second, as the further step that uses that state up takes a second or no time. Where r²SCAN+rVV10 has a by-product leave within that second, its calculated exit is the further step, and gives no range. By our own criterion the inhibitor stays where a lone molecule takes the layer's form within 100 s at 100 Pa, and then can't return to the gas within a second. A form that loses an H to a metal, or an acidic one to a bare metallic nitride's N or a metal's adsorbed O (whose hop to the metal is assumed), stays instead unless it's over 0.2 eV uphill in free energy, with that H adsorbed or gone as H₂ at 0.1 Pa, and always where we lack the H's energy. The layer is then taken to be complete, unless heat removes one of its molecules, or takes one over the top of a scission on a metal (other than a β hydrogen's), within a second, which may only thin it, and the precursor then has no rate. Nor has it where a form that wouldn't last crosses such a top, or loses one of two fragments other than H, sooner than it returns to the gas. Otherwise, where no form stays the surface is taken to be clean, though a few molecules may still break there, and where only another form does, whose layer wasn't calculated, the precursor has no rate. A layer is full by our own cut-off on what a further molecule gains, and a missing molecule's site is as it was before the inhibitor came. Further bonds, cross-links and reactions of a molecule's leftover ligands are left out, and only a few sorts of loss were searched. A form that has given off a by-product is assumed not to return, though on a hydroxylated oxide it might, by taking a neighbouring OH's proton.", "the_inhibitor's_fate": {"oxidised Co": {"r²SCAN+rVV10": ["stays", "thins or decomposes", "thins or decomposes"], "rev-vdW-DF2": ["thins or decomposes", "thins or decomposes", "thins or decomposes"], "optB88-vdW": ["thins or decomposes", "thins or decomposes", "thins or decomposes"], "HSE06-D3(BJ)": ["stays", "thins or decomposes", "thins or decomposes"]}, "SiO₂": {"r²SCAN+rVV10": ["reacts too slowly to stay", "reacts too slowly to stay", "reacts too slowly to stay"], "rev-vdW-DF2": ["reacts too slowly to stay", "reacts too slowly to stay", "reacts too slowly to stay"], "optB88-vdW": ["reacts too slowly to stay", "reacts too slowly to stay", "reacts too slowly to stay"], "HSE06-D3(BJ)": ["reacts too slowly to stay", "reacts too slowly to stay", "reacts too slowly to stay"], "ωB97M-V": ["reacts too slowly to stay", "reacts too slowly to stay", "reacts too slowly to stay"]}}, "log10_of_the_precursor's_uptake_on_oxidised Co_over_that_on_SiO₂": {"without the inhibitor": {"r²SCAN+rVV10": [1.0, 1.8, 2.2], "rev-vdW-DF2": [2.0, 2.5, 2.8], "optB88-vdW": [0.0, 0.4, 1.0], "HSE06-D3(BJ)": [0.3, 1.1, 1.6], "spread": [2.0, 2.1, 1.8]}}, "at_400_C": {"the inhibitor": "By r²SCAN+rVV10, on oxidised Co the inhibitor thins or decomposes, and on SiO₂ it reacts too slowly to stay. On oxidised Co heat removes a better-held molecule of the layer in very roughly 10^-4 s (C₆H₆N* + H* → aniline, +2.0 eV). What that leaves can differ from the calculated gap. On oxidised Co H₂ removes a better-held molecule of the layer in very roughly 10^0 s (C₆H₆N* + H₂ → aniline + H*, +1.1 eV). What that leaves can differ from the calculated gap. On SiO₂ the inhibitor would react in about 10^3.9 s, so a longer dose or a slightly lower barrier would leave some of it. On SiO₂ the inhibitor's own barrier is rough, as its top is no saddle.", "without the inhibitor": "By r²SCAN+rVV10, on oxidised Co the precursor binds by 4.5 eV and stays, and is assumed to be taken up at every collision, which is an upper limit, as any barrier on its way in is left out. On oxidised Co the face has to rearrange to reach its bound state. On SiO₂ the precursor is taken up by reacting (O–H* + MoCl₅ → O–MoCl₄* + HCl), at about 10^2 s⁻¹. On SiO₂ that reaction may have an easier way than the one that is given, so the rate may be too low. Its calculated uptake is at least tenfold faster on oxidised Co by r²SCAN+rVV10, rev-vdW-DF2 and HSE06-D3(BJ), but within tenfold on the two by optB88-vdW. It's over 1 s⁻¹ on both by all 4 methods."}}, "run_times": {"about": "Measured hours of all the calculations that this pair draws on, most of which other records share. A card is a GPU.", "programs": ["dft", "dft", "PET-MAD-S 1.6.0", "PET-OMat-S 1.0.0", "simple-dftd3 1.7"], "r²SCAN+rVV10": {"core_hours": 1318.22, "card_hours": 3.08}, "rev-vdW-DF2": {"core_hours": 73.16}, "optB88-vdW": {"core_hours": 87.47}, "HSE06-D3(BJ)": {"core_hours": 354.42, "card_hours": 0.57}, "ωB97M-V": {"core_hours": 6.77, "card_hours": 0.16}, "searches, and other runs": {"core_hours": 487.33, "card_hours": 0.37}}}